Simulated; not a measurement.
{"formula": "Ag2ZnSiSe4", "space_group": "I-4", "property": "point defect", "of": {"defect": "Mn on Zn's site"}, "method": {"name": "r²SCAN supercell at one k-point, searched from several starting structures in PBEsol, corrected for its size, and set against HSE06's band edges", "program": "VASP 6.6.1, with our DFT code for the band edges and the permittivity, and pydefect 0.10.1 for the correction", "known_error": "Twenty-nine levels of Ti to Cu, nearly all in tetrahedral semiconductors, were 0.2 eV from measured ones on average, but both in gaps of over 3.5 eV were 0.8 too high; formation energies were 0.5 eV off for Schottky and Frenkel pairs, nearly all in halides, and a like calculation of neutral oxygen vacancies was 0.8 eV off."}, "notes": ["Charges from +3 to −1 were calculated, in a supercell of 48 atoms whose images lie 10.9 Å apart. There, at one mean-value k-point, away from Γ, VASP relaxed 26 defect structures with PBEsol, and then, with r²SCAN, the best at each charge that the defect held. A relaxation stops, often at its first step in the second functional, once it is predicted to gain under 4 meV more in the first or 8 meV in the second, and that gain is counted. One that runs out of steps may have up to 50 meV left. The size correction (after Kumagai and Oba) uses a static permittivity of 9.5 to 10.0 by axis.", "Where Mn has a partly filled d or f shell, its levels are less sure, since r²SCAN misplaces such a shell.", "The remaining notes are on the crystal's structure and ground state.", "r²SCAN puts Cu's and Ag's filled d levels too high, so such a compound's gap is typically 0.6 to 1.1 eV too narrow, and can close."], "caution": "Some of these results are doubtful; see the notes after them.", "values": {"host_band_gap_eV": 1.97, "stable_charges": [0], "transition_levels": [], "formation_energy_with_fermi_level_at_valence_band_top_eV": {"+2": 0.47, "+1": 0.09, "0": 0.01, "-1": 2.9}, "formation_energy_with_fermi_level_in_mid_gap_eV": 0.01, "growth_for_these_energies": {"favours_the_defect": "most", "chemical_potentials_from_elements_at_0_K_eV": {"Mn": -1.74, "Zn": -1.56}, "in_equilibrium_with": ["the phases into which the crystal would decompose, in its place", "solid Ag₈SiSe₆ from Alexandria", "solid SiSe₂ (structure by analogy)", "solid MnSe from the Materials Project"]}, "unpaired_electrons": {"0": 5}}, "structure": {"cell": {"a": 5.981, "c": 10.79}, "sites": [["Ag", "2a", 0, 0, 0], ["Ag", "2c", 0, 0.5, 0.25], ["Zn", "2b", 0, 0, 0.5], ["Si", "2d", 0, 0.5, 0.75], ["Se", "8g", 0.2096, 0.2645, 0.6295]], "relaxed_in": "r²SCAN", "starting_structure": "a calculated one, made by putting other elements into a structure from the Materials Project or the Crystallography Open Database and relaxing it with the learned potential PET-OMat"}, "ground_state": {"method": "r²SCAN", "program": "our DFT code", "energy_above_hull_meV_per_atom": 6, "magnetic_order": "none"}, "notes_on_the_results": {"notes": ["Aligned by the mean electrostatic potential, HSE06's valence-band top lies 0.38 eV below r²SCAN's, and its conduction-band bottom 0.21 eV above r²SCAN's, whose gap is 1.38 eV with the supercell's settings. Unless it is said below, a deep level stays put while those edges move, so its depth changes by that edge's shift.", "The defect is neutral at every Fermi level, with no level in the gap. No positive state was found to be stable in the gap (though the crossing (+1/0) lies only 0.08 eV inside the valence band).", "At a charge of 0, with five unpaired electrons and 96% of the atoms' spin on one Mn, it has 4 Se at 2.52 Å, where Zn had 4 Se at 2.45 Å.", "These energies put the crystal 6 meV per atom above its competing phases of other formulas, which is within the functional's error, so it is taken as level with them, which narrows the chemical potentials' range or fixes them.", "With the Fermi level at the valence-band top, the formation energy is 1.98 eV at a charge of +3. By these runs that charge is never stable, and in a larger cell the defect may not keep it.", "Elemental Mn is taken as antiferromagnetic, body-centred cubic δ-Mn. That came out below α-Mn, the real form at room temperature, in the collinear magnetic orders that we calculated.", "At a charge of +2, +1 and −1, where it isn't stable, the last carriers may be the band's own, which only so small a cell holds near the defect. Only the nearest neighbours are listed, so longer bonds may be left out."]}, "run_times": {"this_property": ["Our DFT code, r²SCAN single point (8 atoms, 4×4×4 k-mesh): 10 s on 4 vCPUs (AMD EPYC).", "Our DFT code, HSE06 single point with band energies (8 atoms, 75 k-points, bands at 2 k-points): 57 s on 16 vCPUs (AMD EPYC).", "Our DFT code, r²SCAN single point with band energies (8 atoms, 5×5×5 k-mesh, bands at 4 k-points): 11 s on 4 vCPUs (AMD EPYC).", "Our DFT code, r²SCAN DFPT Γ-point phonons, permittivity and Born charges with their ground state (8 atoms, 128 k-points, further k-points of its own for the field's response): 70 s on 16 vCPUs (AMD EPYC).", "pydefect, finite-size charge corrections, 28 runs: 1 to 3 s each on 4 vCPUs, summing to 58 s.", "Its runs, timed or not, include those on the perfect crystal, and any on an element, but not those behind its hull of competing phases."]}}